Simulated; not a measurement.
{"formula": "NaBa4Sb3O12", "space_group": "Im-3m", "property": "point defect", "of": {"defect": "Si on Sb's site"}, "method": {"name": "r²SCAN supercell at one k-point, searched from several starting structures in PBEsol, corrected for its size, and set against HSE06's band edges", "program": "VASP 6.6.1, with our DFT code for the band edges and the permittivity, and pydefect 0.10.1 for the correction", "known_error": "Twenty-four acceptors' levels were 0.26 eV from measured ones on average, and mostly too deep, and localised holes were up to 0.8 eV too deep; formation energies were 0.5 eV off for Schottky and Frenkel pairs, nearly all in halides, and a like calculation of neutral oxygen vacancies was 0.8 eV off."}, "notes": ["O₂ is taken as no richer than at 1000 K and 1 bar, and all else is at 0 K.", "Each charge's spin was chosen at a k-point that splits degenerate levels, and in PBEsol unless another came close there, so a higher one may be the true one. This Si has no valence electron left to give once the defect's charge is −1, so at +1 the further holes are on the host's atoms. Only the nearest neighbours are listed, so longer bonds may be left out. HSE06 often makes so wide a gap too narrow, by a few tenths of an eV or, in the widest, by over 2 eV, so levels may lie further from one edge or both than is given, and one just inside the true gap may be missed. The edges' error also passes into the formation energies of charged states, and of those with a shallow or localised carrier.", "The remaining notes are on the crystal's structure and ground state.", "The gap in r²SCAN is typically 20 to 30% too narrow, by our tests."], "caution": "Some of these results are doubtful; see the notes after them.", "values": {"host_band_gap_eV": 3.58, "stable_charges": [1, 0, -1], "further_charges_may_be_stable": true, "transition_levels": [{"charges": "+1/0", "above_valence_band_eV": null, "below_conduction_band_eV": null}, {"charges": "0/-1", "above_valence_band_eV": 1.38, "below_conduction_band_eV": 2.2, "kind": "hole localised at the defect"}], "formation_energy_with_fermi_level_at_valence_band_top_eV": {"+1": 1.73, "0": 2.36, "-1": 3.74}, "formation_energy_with_fermi_level_in_mid_gap_eV": 1.95, "growth_for_these_energies": {"favours_the_defect": "most", "chemical_potentials_from_elements_at_0_K_eV": {"Si": -7.46, "Sb": -3.29}, "in_equilibrium_with": ["O₂ gas at 1000 K and 1 bar", "solid Ba₂SiO₄ from the Materials Project", "solid NaSbO₃ from the Materials Project"]}, "unpaired_electrons": {"+1": 0, "0": 1, "-1": 0}, "capture_of_a_carrier": {"charge_before": 0, "captures": "electron", "zero_phonon_line_eV": 2.2, "relaxation_energy_eV": 1.43, "mean_phonon_energy_meV": 51, "huang_rhys_factor": 27.8, "classical_barrier_to_nonradiative_capture_eV": 0.1, "emission_peak_if_radiative_eV": 0.77, "emission_width_at_300_K_eV": 0.73}}, "structure": {"cell": {"a": 8.3}, "sites": [["Na", "2a", 0, 0, 0], ["Ba", "8c", 0.25, 0.25, 0.25], ["Sb", "6b", 0, 0.5, 0.5], ["O", "12d", 0.25, 0, 0.5], ["O", "12e", 0.2724, 0, 0]], "relaxed_in": "r²SCAN", "starting_structure": "a measured one from the Crystallography Open Database"}, "ground_state": {"method": "r²SCAN", "program": "our DFT code", "energy_above_hull_meV_per_atom": 0, "magnetic_order": "none"}, "notes_on_the_results": {"notes": ["Charges from +3 to −1 were calculated, in a supercell of 80 atoms whose images lie 11.7 Å apart. There, at one mean-value k-point, away from Γ, VASP relaxed 22 defect structures with PBEsol, and then, with r²SCAN, the best at each charge that the defect held. A relaxation stops, often at its first step in the second functional, once it is predicted to gain under 4 meV more in the first or 8 meV in the second, and that gain is counted. One that runs out of steps may have up to 50 meV left. The size correction (after Kumagai and Oba) uses a static permittivity of 23.", "Aligned by the mean electrostatic potential, HSE06's valence-band top lies 0.83 eV below r²SCAN's, and its conduction-band bottom 0.29 eV above r²SCAN's, whose gap is 2.46 eV with the supercell's settings. These values leave out spin–orbit coupling, which hardly changes the ground state's gap. Unless it is said below, a deep level stays put while those edges move, so its depth changes by that edge's shift.", "The level (+1/0) isn't settled, since if the localised hole comes out too deep, it comes out too near the valence band. The crossing (+1/−1) doesn't depend on that, and lies 1.01 eV above the valence-band top. At the level (0/−1) the hole is localised on a pair of O that were 2.75 Å apart. Its energy is taken from the orbital that it empties, in the distorted cell with that orbital filled, since r²SCAN would spread it out, and moves with the valence-band top from r²SCAN to HSE06.", "At a charge of −1, it has 4 O at 1.63 to 1.73 Å, where Sb had 6 O at 1.89 to 2.08 Å (of which 2 O are now 2.69 Å away), and lies 0.5 Å off the site. At a charge of +1, it has 5 O at 1.62 to 1.83 Å, where Sb had 6 O at 1.89 to 2.08 Å (of which 1 O is now 2.72 Å away), and lies 0.5 Å off the site, and one O atom has moved 0.9 Å towards the defect's site, and two O have formed a bond of 1.54 Å. At a charge of +2, with three unpaired electrons and 87% of the atoms' spin on six O, it has 6 O at 1.70 to 1.89 Å, where Sb had 6 O at 1.89 to 2.08 Å. At a charge of 0 the defect has the localised hole. It is shared by two O, which close from 2.75 to 2.37 Å and hold 48% and 41% of its orbital.", "At a charge of 0 the defect can capture an electron from the conduction-band bottom, which frees 2.20 eV. The atoms then move, by 3.0 amu^½ Å in mass-weighted distance, and give 1.43 eV to phonons, so the emission peaks at 0.77 eV. Of that relaxation, 0.39 eV is the correction for the cell's size, mostly for the ions' polarisation beyond it. The motion and its forces are only those within the cell. By the forces that set off that motion, the phonons' mean energy is 51 meV, and so the Huang–Rhys factor is 28. That makes the band 0.64 eV wide at half its height in the cold, and 0.73 eV at 300 K. The two states' parabolas cross 0.10 eV up, which is the classical barrier to capture without light. Any error in HSE06's gap passes into these energies. Stiff modes rule the phonons' mean energy, so the Huang–Rhys factor is a lower bound. In our tests in GaN, this method's emission peaks were 0.15 to 0.9 eV too low.", "At a charge of +2 the last hole lies on the host, is repelled by the defect, and is bound by less than the valence-band top moves from r²SCAN to HSE06, so that charge isn't counted. By this method a hole also traps itself in the perfect crystal, by 0.47 eV, so no more than the rest of its depth binds it to the defect. Whether a charge more positive than +1 is stable isn't known, since that turns on an energy that this method can't give.", "These numbers aren't settled, and are only for information. With the Fermi level at the valence-band top, the formation energy came out at 1.69 eV at a charge of +2. Counted from the valence-band top, the runs put the level (+2/+1) at 0.04 eV and the level (+1/0) at 0.64 eV."]}, "run_times": {"this_property": ["Our DFT code, r²SCAN single point (20 atoms, 32 k-points): 13 s on 4 vCPUs (Intel Xeon).", "Our DFT code, HSE06 single point (20 atoms, 32 k-points): 36 s on 16 vCPUs (Intel Xeon).", "Our DFT code, r²SCAN single point with band energies (20 atoms, 4×4×4 k-mesh, bands at 4 k-points): 13 s on 4 vCPUs (Intel Xeon).", "Our DFT code, r²SCAN DFPT Γ-point phonons, permittivity and Born charges with their ground state (20 atoms, 4×4×4 k-mesh, further k-points of its own for the field's response): 60 s on 16 vCPUs (Intel Xeon).", "pydefect, finite-size charge corrections, 33 runs: 2 to 7 s each on 4 vCPUs, summing to 93 s.", "Its runs, timed or not, include those on the perfect crystal, and any on an element, but not those behind its hull of competing phases."]}}